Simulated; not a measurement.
{"formula": "CaSnO3", "space_group": "Pnma", "property": "point defect", "of": {"defect": "Sn vacancy"}, "method": {"name": "r²SCAN supercell at one k-point, searched from several starting structures in PBEsol, corrected for its size, and set against HSE06's band edges", "program": "VASP 6.6.1, with our DFT code for the band edges and the permittivity, and pydefect 0.10.1 for the correction", "known_error": "This sort of defect wasn't checked systematically, but donors' levels deeper than 0.1 eV were 0.4 eV from measured ones on average, and anion vacancies' 0.6 eV, and localised holes were up to 0.8 eV too deep; formation energies were 0.5 eV off for Schottky and Frenkel pairs, nearly all in halides, and a like calculation of neutral oxygen vacancies was 0.8 eV off."}, "notes": ["Charges from +4 to −4 were calculated, in a supercell of 80 atoms whose images lie 11.0 Å apart. There, at one mean-value k-point, away from Γ, VASP relaxed 80 defect structures with PBEsol, and then, with r²SCAN, the best at each charge that the defect held. A relaxation stops, often at its first step in the second functional, once it is predicted to gain under 4 meV more in the first or 8 meV in the second, and that gain is counted. One that runs out of steps may have up to 50 meV left. The size correction (after Kumagai and Oba) uses a static permittivity of 14 to 21 by axis.", "The remaining notes are on the crystal's structure and ground state.", "The gap in r²SCAN is typically 20 to 30% too narrow, by our tests."], "caution": "Some of these results are doubtful; see the notes after them.", "structure": {"cell": {"a": 5.684, "b": 7.894, "c": 5.513}, "sites": [["Ca", "4c", 0.0533, 0.25, 0.4859], ["Sn", "4a", 0, 0, 0], ["O", "4c", 0.4614, 0.25, 0.6036], ["O", "8d", 0.2013, 0.5543, 0.6979]], "relaxed_in": "r²SCAN", "starting_structure": "a measured one from the Crystallography Open Database"}, "values": {"host_band_gap_eV": 4.19, "stable_charges": null, "transition_levels": [{"charges": "-2/-3", "above_valence_band_eV": null, "below_conduction_band_eV": null}, {"charges": "-3/-4", "above_valence_band_eV": 2.51, "below_conduction_band_eV": 1.68, "kind": "hole localised at the defect"}], "formation_energy_with_fermi_level_at_valence_band_top_eV": {"+4": 1.33, "+3": 2.65, "0": 7.09, "-2": null, "-3": 13.3, "-4": 15.81}, "formation_energy_with_fermi_level_in_mid_gap_eV": 7.02, "growth_for_these_energies": {"favours_the_defect": "most", "chemical_potentials_from_elements_at_0_K_eV": {"Sn": -3.68}, "in_equilibrium_with": ["O₂ gas at 1000 K and 1 bar", "solid Ca₂SnO₄ from the Materials Project"]}, "opposite_growth": {"chemical_potentials_from_elements_at_0_K_eV": {"Sn": 0.0}, "in_equilibrium_with": ["elemental Sn"], "adds_to_formation_energy_eV": 3.68}, "unpaired_electrons": {"-3": 1, "-4": 0}}, "ground_state": {"method": "r²SCAN", "program": "our DFT code", "energy_above_hull_meV_per_atom": 0, "magnetic_order": "none"}, "notes_on_the_results": {"notes": ["Aligned by the mean electrostatic potential, HSE06's valence-band top lies 0.80 eV below r²SCAN's, and its conduction-band bottom 0.11 eV above r²SCAN's, whose gap is 3.27 eV with the supercell's settings. These values leave out spin–orbit coupling, which hardly changes the ground state's gap. Unless it is said below, a deep level stays put while those edges move, so its depth changes by that edge's shift.", "The level (−2/−3) isn't given: a further hole may well be held like the one before it, but this method can't show how deeply. At the level (−3/−4) the hole is localised on a single O (one with 3 Ca and 1 Sn neighbours). Its energy is taken from the orbital that it empties, in the distorted cell with that orbital filled, since r²SCAN would spread it out, and moves with the valence-band top from r²SCAN to HSE06.", "At a charge of −4, its 6 nearest O (at first 2.06 Å away) move about 0.15 Å outwards. At a charge of 0, one O atom nearby moves 1.7 Å, and then has 2 O at 1.44 to 1.48 Å. At a charge of +3, with one unpaired electron and 78% of the atoms' spin on two O, one O atom nearby moves 1.7 Å, and then has 2 O at 1.47 Å, while one other O atom moves 1.3 Å, and 5 atoms have between them formed 3 O–O bonds of 1.40 to 1.48 Å. At a charge of +4, one O atom nearby moves 1.7 Å, and then has 2 O at 1.48 Å, while one other O atom moves 1.7 Å, and 6 atoms have between them formed 4 O–O bonds of 1.47 Å. At a charge of −3 the defect has the localised hole. 75% of its orbital is on one O, with 14% on another O nearby. The first O's bond to Sn, of 1.96 Å, lengthens by 0.07 Å, and its 3 bonds to Ca, of 2.19 to 2.85 Å, lengthen by between 0.05 and 0.49 Å. The O moves 0.32 Å relative to those neighbours.", "At a charge of +2 it or the atoms near it can rearrange, but the best such structure that was found misses being stable by 0.27 eV where it comes nearest: one O atom nearby moves 2.0 Å, into the empty site, and then has 2 O at 1.44 Å, while one other O atom moves 1.3 Å, and 4 atoms have between them formed 3 O–O bonds of 1.43 to 1.45 Å.", "The following capture's numbers are only for information, and aren't settled, since the energy of one of its two charges isn't. At a charge of −1 the defect can capture a hole from the valence-band top, which frees 2.27 eV. The atoms then rearrange, by 12.4 amu^½ Å in mass-weighted distance, and give 1.53 eV to phonons, so the emission peaks at 0.74 eV. Of that relaxation, 0.33 eV is the correction for the cell's size, mostly for the ions' polarisation beyond it. The motion and its forces are only those within the cell. An atom moves by 1.5 Å or more, so that distance is too long if a like site lies nearer. By the forces that set off that motion, the phonons' mean energy is 24 meV, and so the Huang–Rhys factor is 63. That makes the band 0.45 eV wide at half its height in the cold, and 0.69 eV at 300 K. The two states' parabolas cross 0.09 eV up, which is the classical barrier to capture without light. Any error in HSE06's gap passes into these energies. This capture is at the level (0/−1), 2.27 eV above the valence-band top and 1.92 eV below the conduction-band bottom. That isn't among the levels above, since the state at a charge of −1 misses being stable by 0.20 eV where it comes nearest. In that state, with one unpaired electron and 76% of the atoms' spin on two O, one O atom nearby moves 1.3 Å, and then has 1 O at 1.41 Å.", "At a charge of 0 at least one starting structure didn't settle, or rearranged the whole cell, and is left out. At a charge of −2 or above, the vacancy's holes can bond the anions around it in many ways. So further starting structures brought those anions together, or moved one towards the empty site. The most promising new structures, if any, were also relaxed in r²SCAN, and count where it finds them clearly lower. A still lower one isn't ruled out.", "These further numbers aren't settled. A state at a charge of −2 isn't counted, since this method can't put a further, loosely held hole on the same footing as the trapped first one. If it is counted, then by r²SCAN's own states, at +4, +3, +2, +1, 0, −1, −2, −3 and −4, without the trapped one, the metastable (−2/−3) lies 1.96 eV above the valence-band top, and (0/−4) lies 2.01 eV below the conduction-band bottom.", "The closed shell at a charge of +2 came out unstable beside a stable open one, from whose structure it wasn't started. So a lower form or spin of it may have been missed, and its energy and levels aren't settled. With the Fermi level at the conduction-band bottom, Ca on Sn's site and a distant vacancy of Ca together cost 1.3 eV less, so there this vacancy may turn into such a pair. By this method a hole also traps itself in the perfect crystal, by 0.58 eV, so no more than the rest of its depth binds it to the defect. Whether a charge more positive than −2 is stable isn't known, since that turns on an energy that this method can't give.", "These numbers aren't settled, and are only for information. The charges that came out stable are +4, +3, 0, −3 and −4. With the Fermi level at the valence-band top, the formation energy came out at 4.40 eV at a charge of +2, 9.36 eV at −1 and 13.05 eV or less at −2. A bound isn't a run's energy, but that of the next charge with a weakly bound carrier added. Counted from the valence-band top, the runs put the level (+4/+3) at 1.31 eV, the level (+3/0) at 1.48 eV and the level (0/−3) at 2.07 eV.", "O₂ is taken as no richer than at 1000 K and 1 bar, and all else is at 0 K. With the Fermi level less than 0.23 eV below the conduction-band bottom its energy is below zero, so it would form until it had pushed the Fermi level back.", "The size correction reaches 3.4 eV, so the energy at a charge of −4 is less sure. Only the nearest neighbours are listed, so longer bonds may be left out. HSE06 often makes so wide a gap too narrow, by a few tenths of an eV or, in the widest, by over 2 eV, so levels may lie further from one edge or both than is given, and one just inside the true gap may be missed. The edges' error also passes into the formation energies of charged states, and of those with a shallow or localised carrier."]}, "run_times": {"this_property": ["Our DFT code, r²SCAN single point (20 atoms, 36 k-points): 11 s on 4 vCPUs (AMD EPYC).", "Our DFT code, HSE06 single point with band energies (20 atoms, 24 k-points, bands at 3 k-points): 56 s on 16 vCPUs (AMD EPYC).", "Our DFT code, r²SCAN single point with band energies (20 atoms, 90 k-points, bands at 4 k-points): 15 s on 4 vCPUs (AMD EPYC).", "Our DFT code, r²SCAN DFPT Γ-point phonons, permittivity and Born charges with their ground state (20 atoms, 36 k-points, further k-points of its own for the field's response): 36 s on 16 vCPUs (AMD EPYC).", "pydefect, finite-size charge corrections, 85 runs: 1 to 4 s each on 4 vCPUs, summing to 3.4 min.", "Its runs, timed or not, include those on the perfect crystal, and any on an element, but not those behind its hull of competing phases."]}}